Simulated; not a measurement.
{"formula": "Ca2InGaSe5", "space_group": "Cmc2_1", "property": "Bader charges", "method": {"name": "r²SCAN+rVV10, with Bader's analysis of the density", "program": "our DFT code", "known_error": "In our tests on over 100 crystals, our DFT code's and VASP's mean charges of an element differed by 0.01 e in the median, and by about 0.3 e at most, in perchlorates, where our DFT code's match a calculation with all the electrons."}, "notes": ["Sites are numbered by element in the order of the structure's list, and are given only where an element's atoms differ by 0.05 e or more.", "A Bader charge is not an oxidation state: in a salt it's usually smaller, and in an alloy it also counts how the atoms share the space.", "Our own script averages the atoms' charges, and gives any maximum of the density on a bond between two like atoms of a non-metal or metalloid to those atoms.", "The remaining notes are on the crystal's structure and ground state.", "The gap in r²SCAN+rVV10 is typically 20 to 30% too narrow, by our tests."], "values": {"mean_charges_e": {"Ca": 1.53, "In": 1.23, "Ga": 1.06, "Se": -1.07}, "charges_of_unlike_sites_e": {"Se1": -0.9, "Se2": -1.1, "Se3": -0.95, "Se4": -1.24, "Se5": -1.15}, "mean_basin_volumes_Å3": {"Ca": 14.4, "In": 16.9, "Ga": 13.6, "Se": 32.0}}, "structure": {"cell": {"a": 3.926, "b": 18.263, "c": 12.232}, "sites": [["Ca", "4a", 0, 0.1097, 0], ["Ca", "4a", 0, 0.1207, 0.3634], ["In", "4a", 0, 0.2196, 0.6434], ["Ga", "4a", 0, 0.4396, 0.23], ["Se", "4a", 0, 0.0448, 0.6165], ["Se", "4a", 0, 0.2817, 0.9905], ["Se", "4a", 0, 0.314, 0.2956], ["Se", "4a", 0, 0.3616, 0.6758], ["Se", "4a", 0, 0.4994, 0.3999]], "relaxed_in": "r²SCAN+rVV10", "starting_structure": "a calculated one from the Alexandria database"}, "ground_state": {"method": "r²SCAN+rVV10", "program": "our DFT code", "energy_above_hull_meV_per_atom": 37, "magnetic_order": "none"}, "run_times": {"this_property": ["Our DFT code, r²SCAN+rVV10 single point with Bader charges (18 atoms, 80 k-points): 22 s on 16 vCPUs (AMD EPYC)."]}}